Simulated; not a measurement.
{"kind": "a ferroelectric domain wall in a random alloy", "material": "Al₀.₆₆₇Sc₀.₃₃₃N", "phase": "wurtzite (P6₃mc), whose non-polar parent has flat hexagonal layers. That phase is assumed, and needn't be the stable one, nor switch in practice", "condition": "on its own relaxed lattice", "wall": "180° wall on (10-10), the zigzag inversion boundary IDB*", "method": "Plane-wave PAW DFT at 0 K, with no applied field and no zero-point energy, in the DFT code, whose builds are named with the runs below. The main method is r²SCAN+rVV10, on whose forces the structures were relaxed. The periodic cell has 216 sites and two walls, and is 25 Å long. It holds one random arrangement (number 1), with the guests spread evenly over the planes, and its lattice is the single domain's, relaxed in the host's shape. The wall's energy is the mean of four walls, from two cells in which the domains have changed places, so that the alloy's local preference for either domain cancels. One wall was then put at four places, 2.8 Å apart, which climbing elastic bands join, with the wall held flat, so that all the rows of atoms in one plane reverse together. A wall that moves row by row meets lower barriers. The learned potential PET-MAD proposed starts and steps. It relaxed 6 shaken copies of each single domain, 11 of each place of the wall and several starting paths for each band, and DFT tried the lowest. A copy of a single domain in which a row had reversed wasn't counted, though in a rich alloy one can be lower. The values in r²SCAN, PBEsol, LDA and HSE06 are single points on the main method's structures, stretched as each one's lattice of the pure host is, which tend to agree better than separate relaxations would. In a rich alloy the pure host's stretch leaves the other methods under stress. The DFT code's energies are on a shifted 2×2×1 k-mesh, at a cutoff of 540 eV (510 in HSE06). Its search for lower electronic states was on for each of those points, which were closed shells, without spin.", "numerical_checks": "One arrangement in a small cell is only a sample. Along one series of AlScN the wall's energy strayed from a smooth trend by up to about 20%. Barriers hold only for the cell that is named, since in AlN eight lone defects' effects on one changed by 100% of their mean size, on average, in a cell of twice the area.", "series": ["The 180° wall on (10-10), the zigzag inversion boundary IDB*, in AlN alloyed with Sc, in arrangement 1, changing the share of its Al that is replaced", "The 180° wall on (10-10), the zigzag inversion boundary IDB*, in AlN with about 33% of its Al replaced, in arrangement 1, changing the guests"], "lab_check": "No measured barrier or binding energy was found, nor any directly measured wall energy, so those are unchecked. The main method met five of six marks on walls' structure and gap, which were set beforehand. At GaN's (10-10) wall one domain's Ga layers lie 7.5 pm along c from the other's N layers, against a measured 8 ± 1 (7% less), and the wall expands by 4.7 pm, against 0 ± 4, which is the miss (1.7% of the planes' spacing; Labat et al., doi:10.1021/acsnano.5b03857). That plane is lower than (11-20), as is seen. The gap there is unchanged within 0.4%, where luminescence suggests a fall of 0.55% (arXiv:1607.04036). That met its mark only barely, so small changes of a gap shouldn't be trusted. In GaN with 31% Sc, the steps between facing columns are 2% larger for the metals, and 15% smaller for N, than those imaged in a film that its authors modelled at that share (arXiv:2312.08645).", "wall_energy_mJ_per_m2": {"r²SCAN+rVV10": 170, "r²SCAN": 162, "PBEsol": 158, "LDA": 166, "HSE06": 159}, "mean_barrier_of_the_three_steps_in_both_directions_mJ_per_m2": {"r²SCAN+rVV10": 343, "r²SCAN": 344, "PBEsol": 306, "LDA": 320, "HSE06": 338}, "agreement": "The methods agree on the sign of the wall's energy, and span 7% of the largest value. The methods agree on the sign of the mean barrier to one step of the wall, and span 11% of the largest value.", "frame": "The wall lies in the xy plane, with the domain A above it and B below, and a step moves it upwards, so that B grows. From the non-polar parent, A's cations are shifted against its anions towards +x, and B's towards −x, and at a 90° wall both towards +z as well. A row is a line of atoms along x.", "steps": [{"band": 1, "cations_in_the_rows_that_reverse": {"Al": 8, "Sc": 4}, "barrier_upwards_and_downwards_eV": {"r²SCAN+rVV10": [1.942, 2.423], "r²SCAN": [1.966, 2.439], "PBEsol": [1.751, 2.17], "LDA": [1.796, 2.234], "HSE06": [1.933, 2.406]}}, {"band": 2, "cations_in_the_rows_that_reverse": {"Al": 8, "Sc": 4}, "barrier_upwards_and_downwards_eV": {"r²SCAN+rVV10": [2.205, 2.069], "r²SCAN": [2.23, 2.091], "PBEsol": [2.004, 1.877], "LDA": [2.049, 1.927], "HSE06": [2.2, 2.055]}}, {"band": 3, "cations_in_the_rows_that_reverse": {"Al": 8, "Sc": 4}, "barrier_upwards_and_downwards_eV": {"r²SCAN+rVV10": [2.027, 1.863], "r²SCAN": [2.03, 1.866], "PBEsol": [1.797, 1.664], "LDA": [1.86, 1.724], "HSE06": [1.965, 1.804]}}], "in_r²SCAN+rVV10": {"lattice_Å": {"a": 3.264, "c": 4.986}, "shift_between_the_domains_as_a_share_of_the_pure_host's": 0.884, "wall's_area_in_the_cell_Å2": 97.7, "pure_host's_wall_energy_mJ_per_m2": 257, "bonds_and_charges": {"about": "An ion's neighbours are the counter-ions within 1.27 times the mean of its three shortest bonds.", "in_a_single_domain": {"Al": {"ions_by_number_of_neighbours": {"4": 72}, "shortest_mean_longest_bond_Å": [1.842, 1.909, 2.028], "least_and_most_Bader_charge": [2.48, 2.5]}, "N": {"least_and_most_Bader_charge": [-2.5, -1.8]}, "Sc": {"ions_by_number_of_neighbours": {"4": 34, "5": 2}, "shortest_mean_longest_bond_Å": [2.007, 2.082, 2.596], "least_and_most_Bader_charge": [1.87, 1.92]}}, "within_2.9_Å_of_the_walls": {"Al": {"ions_by_number_of_neighbours": {"4": 32}, "shortest_mean_longest_bond_Å": [1.84, 1.904, 2.035], "least_and_most_Bader_charge": [2.48, 2.51]}, "N": {"least_and_most_Bader_charge": [-2.51, -1.8]}, "Sc": {"ions_by_number_of_neighbours": {"4": 12, "5": 4}, "shortest_mean_longest_bond_Å": [2.008, 2.102, 2.616], "least_and_most_Bader_charge": [1.86, 1.92]}}}}, "gap_on_the_k-mesh,_which_misses_Γ,_in_a_single_domain_and_with_the_walls_eV": {"r²SCAN+rVV10": [3.89, 3.82], "HSE06": [4.82, 4.73]}, "structure_in_r²SCAN+rVV10": {"about": "The atoms within 2.9 Å of the plane where the domains were joined, in Å.", "cell": [[9.972, 0.0, 0.0], [0.0, 9.793, 0.0], [-0.054, 1.587, 25.454]], "atoms": ["Al -0.365 6.411 -1.900", "N 2.803 6.635 -1.870", "Al -0.356 -0.042 -1.926", "N 2.662 -0.218 -1.979", "Al -0.368 3.353 -1.915", "N 2.877 3.312 -2.067", "Al 4.696 6.491 -1.849", "N 7.725 6.319 -1.969", "Sc 4.768 -0.045 -1.860", "N 7.708 0.108 -1.818", "Al 4.727 3.289 -1.931", "N 7.696 3.289 -1.931", "Al 2.078 8.101 -1.010", "N 0.045 8.105 -0.958", "Sc 2.193 1.612 -1.176", "N 0.110 1.647 -1.237", "Sc 2.314 4.908 -0.947", "N 0.169 4.878 -0.897", "Sc 7.402 8.099 -0.906", "N 5.290 8.004 -0.899", "Al 7.228 1.714 -0.998", "N 5.285 1.761 -0.931", "Al 7.109 4.823 -1.023", "N 5.143 4.877 -0.981", "Al 0.278 8.094 1.003", "N 2.191 8.037 0.861", "Sc 0.000 1.636 0.873", "N 2.079 1.623 0.832", "Al 0.323 4.951 1.023", "N 2.228 4.990 1.087", "Al 5.330 8.173 0.991", "N 7.214 8.279 1.142", "Al 5.416 1.661 0.941", "N 7.450 1.665 0.947", "Al 5.279 4.845 0.916", "N 7.192 4.732 0.855", "Sc 2.710 9.791 1.828", "N -0.256 9.648 1.981", "Sc 2.693 3.214 1.913", "N -0.223 3.408 1.978", "Al 2.846 6.555 1.831", "N -0.232 6.527 1.903", "Al 7.799 9.836 1.940", "N 4.827 9.859 1.811", "Al 7.836 3.306 1.888", "N 4.792 3.223 1.760", "Sc 7.684 6.447 1.892", "N 4.799 6.510 1.827"]}, "run_times": ["r²SCAN+rVV10 relaxation of the unit cell, with starts or steps proposed by the learned potential PET-MAD, and its Berry phases (4 atoms): 26 s on 8 vCPUs (AMD EPYC).", "r²SCAN+rVV10 relaxations and elastic bands of a clean wall in the DFT code, with starts or steps proposed by the learned potential PET-MAD (36 atoms): 259 s on 8 vCPUs (AMD EPYC).", "r²SCAN+rVV10 single points, with a search for lower electronic states, 2 runs (36 to 216 atoms): 39 to 3,018 s each on 8 vCPUs (AMD EPYC).", "r²SCAN+rVV10 relaxations of the alloy's two single domains, in the DFT code, with starts or steps proposed by the learned potential PET-MAD (216 atoms): 369 s on 8 vCPUs (AMD EPYC).", "r²SCAN+rVV10 relaxations of the alloy with the wall at one place, in the DFT code, with starts or steps proposed by the learned potential PET-MAD, 5 runs (216 atoms): 235 to 288 s each on 8 vCPUs (AMD EPYC).", "r²SCAN+rVV10 elastic bands of one step of the wall, in the DFT code, with starts or steps proposed by the learned potential PET-MAD, 3 runs (216 atoms): 1,436 to 1,618 s each on 8 vCPUs (AMD EPYC).", "r²SCAN relaxation of the unit cell, with starts or steps proposed by the learned potential PET-MAD, and its Berry phases (4 atoms): 22 s on 8 vCPUs (AMD EPYC).", "r²SCAN single points, with a search for lower electronic states (216 atoms): 1,815 s on 8 vCPUs (AMD EPYC).", "PBEsol relaxation of the unit cell, with starts or steps proposed by the learned potential PET-MAD, and its Berry phases (4 atoms): 20 s on 8 vCPUs (AMD EPYC).", "PBEsol single points, with a search for lower electronic states (216 atoms): 418 s on 8 vCPUs (AMD EPYC).", "LDA relaxation of the unit cell, with starts or steps proposed by the learned potential PET-MAD, and its Berry phases (4 atoms): 17 s on 8 vCPUs (AMD EPYC).", "LDA single points, with a search for lower electronic states (216 atoms): 493 s on 8 vCPUs (AMD EPYC).", "HSE06 relaxation of the unit cell, with starts or steps proposed by the learned potential PET-MAD (4 atoms): 19 s on 8 vCPUs (AMD EPYC).", "HSE06 single points, with a search for lower electronic states (216 atoms): 153 s on one H200."]}